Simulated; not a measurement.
{"series": "Capture at the levels of Te_O in β-Ga₂O₃", "what_changes": "the charge", "about": "These values are gathered from the members' own records, and the series may have further members that aren't given here. A pair of members is compared in the methods that have both. The methods disagree on it if two put it in opposite orders, each by more than any stated margin, and it's otherwise too close to tell if one is within that margin. Signs are counted likewise. A percentage is null where the mean size is within the margin. Agreement between methods doesn't show that they're right.", "quantities": [{"quantity": "the level above the valence band, in eV", "methods_and_checks": ["DFT, in supercells of 120 to 224 sites, with the screened hybrid HSE06, r²SCAN with 1/ε∞ of exact exchange (DD-r²SCAN), the middle-range hybrid HISS and plain r²SCAN. Each has its own band edges and its own curves, along the line between the two charges' minima. A small v is a vacancy. HSE06's levels passed their lab check, missing 55 measured ones, mostly in Si, Ge and GaN, by 0.13 eV on average (10% of the gap), while HISS's and r²SCAN's failed it. HSE06's differences within a host missed by 0.14 eV, nearly their own mean size, its only three in oxides were about 0.4 eV too shallow, and no gate oxide or silicon nitride was checked."], "members": [{"member": "(+5/+4)", "note": "It lies on site 1 of O's 3 kinds (3 Ga at a mean 1.91 Å in the crystal). +5 is never the stable charge. Its own record has further notes. In Te_O(+5), Te has left its site. In Te_O(+4), Te has left its site. The search for starts, in HSE06 or r²SCAN, met a state well under its own lowest Te_O(+5), at this charge or another, in which the host had rearranged further or another defect had formed. That state wasn't taken as a start.", "HSE06": 1.08, "DD-r²SCAN": 1.76, "HISS": 1.56, "r²SCAN": 0.3}, {"member": "(+4/+3)", "note": "It lies on site 1 of O's 3 kinds (3 Ga at a mean 1.91 Å in the crystal). +3 is never the stable charge. Its own record has further notes.", "HSE06": 1.94, "DD-r²SCAN": 2.58, "HISS": 2.63, "r²SCAN": 0.97}, {"member": "(+3/+2)", "note": "It lies on site 1 of O's 3 kinds (3 Ga at a mean 1.91 Å in the crystal). +3 is never the stable charge.", "HSE06": 1.52, "DD-r²SCAN": 2.12, "HISS": 1.95, "r²SCAN": 0.79}, {"member": "(+2/+1)", "note": "It lies on site 1 of O's 3 kinds (3 Ga at a mean 1.91 Å in the crystal). +1 is never the stable charge. Its own record has further notes.", "HSE06": 2.31, "DD-r²SCAN": 2.91, "HISS": 2.97, "r²SCAN": 1.34}, {"member": "(+1/0)", "note": "It lies on site 1 of O's 3 kinds (3 Ga at a mean 1.91 Å in the crystal). +1 is never the stable charge.", "HSE06": 2.09, "DD-r²SCAN": 2.76, "HISS": 2.63, "r²SCAN": 1.37}], "agreement": {"margin": 0.03, "all methods": {"on_each_member's_sign": {"disagree": 0}, "on_each_pair's_order": {"agree": 8, "disagree": 0}}, "DD-r²SCAN against HSE06": {"on_each_member's_sign": {"disagree": 0}, "on_each_pair's_order": {"agree": 10, "disagree": 0}, "mean_difference": 0.638, "mean_absolute_difference_as_percent_of_the_mean_size": 35.7, "mean_absolute_difference_in_changes_between_members_as_percent_of_their_mean_size": 7.6}, "HISS against HSE06": {"on_each_member's_sign": {"disagree": 0}, "on_each_pair's_order": {"agree": 9, "disagree": 0}, "mean_difference": 0.56, "mean_absolute_difference_as_percent_of_the_mean_size": 31.3, "mean_absolute_difference_in_changes_between_members_as_percent_of_their_mean_size": 23.1}, "r²SCAN against HSE06": {"on_each_member's_sign": {"disagree": 0}, "on_each_pair's_order": {"agree": 9, "disagree": 0}, "mean_difference": -0.834, "mean_absolute_difference_as_percent_of_the_mean_size": 46.6, "mean_absolute_difference_in_changes_between_members_as_percent_of_their_mean_size": 24.4}}}, {"quantity": "the mean of the two charges' relaxation energies, in eV", "methods_and_checks": ["DFT, in supercells of 120 to 224 sites, with the screened hybrid HSE06, r²SCAN with 1/ε∞ of exact exchange (DD-r²SCAN), the middle-range hybrid HISS and plain r²SCAN. Each has its own band edges and its own curves, along the line between the two charges' minima. A small v is a vacancy. These missed their lab check: 20 in HSE06, mostly in GaN, were too large by 0.17 eV on average (53% of their mean), as an offset and not a factor, though changes within a host were good to 28%."], "members": [{"member": "(+5/+4)", "note": "It lies on site 1 of O's 3 kinds (3 Ga at a mean 1.91 Å in the crystal). +5 is never the stable charge. Its own record has further notes. In Te_O(+5), Te has left its site. In Te_O(+4), Te has left its site.", "HSE06": 1.26, "DD-r²SCAN": 1.39, "HISS": 1.5, "r²SCAN": 1.15}, {"member": "(+4/+3)", "note": "It lies on site 1 of O's 3 kinds (3 Ga at a mean 1.91 Å in the crystal). +3 is never the stable charge. Its own record has further notes. HSE06's, DD-r²SCAN's, HISS's and r²SCAN's rest on an extended curve.", "HSE06": 1.92, "DD-r²SCAN": 2.16, "HISS": 2.24, "r²SCAN": 1.7}, {"member": "(+3/+2)", "note": "It lies on site 1 of O's 3 kinds (3 Ga at a mean 1.91 Å in the crystal). +3 is never the stable charge.", "HSE06": 1.1, "DD-r²SCAN": 1.18, "HISS": 1.24, "r²SCAN": 0.99}, {"member": "(+2/+1)", "note": "It lies on site 1 of O's 3 kinds (3 Ga at a mean 1.91 Å in the crystal). +1 is never the stable charge. Its own record has further notes. r²SCAN's rests on an extended curve.", "HSE06": 1.79, "DD-r²SCAN": 1.98, "HISS": 2.07, "r²SCAN": 1.59}, {"member": "(+1/0)", "note": "It lies on site 1 of O's 3 kinds (3 Ga at a mean 1.91 Å in the crystal). +1 is never the stable charge.", "HSE06": 1.01, "DD-r²SCAN": 1.06, "HISS": 1.08, "r²SCAN": 0.93}], "agreement": {"margin": 0.03, "all methods": {"on_each_member's_sign": {"disagree": 0}, "on_each_pair's_order": {"agree": 10, "disagree": 0}}, "DD-r²SCAN against HSE06": {"on_each_member's_sign": {"disagree": 0}, "on_each_pair's_order": {"agree": 10, "disagree": 0}, "mean_difference": 0.138, "mean_absolute_difference_as_percent_of_the_mean_size": 9.7, "mean_absolute_difference_in_changes_between_members_as_percent_of_their_mean_size": 19.5}, "HISS against HSE06": {"on_each_member's_sign": {"disagree": 0}, "on_each_pair's_order": {"agree": 10, "disagree": 0}, "mean_difference": 0.21, "mean_absolute_difference_as_percent_of_the_mean_size": 14.8, "mean_absolute_difference_in_changes_between_members_as_percent_of_their_mean_size": 25.5}, "r²SCAN against HSE06": {"on_each_member's_sign": {"disagree": 0}, "on_each_pair's_order": {"agree": 10, "disagree": 0}, "mean_difference": -0.144, "mean_absolute_difference_as_percent_of_the_mean_size": 10.2, "mean_absolute_difference_in_changes_between_members_as_percent_of_their_mean_size": 14.7}}}, {"quantity": "the classical barrier to capturing an electron, in eV, where the level is in the gap and the curves give one under 2.5", "methods_and_checks": ["DFT, in supercells of 120 to 224 sites, with the screened hybrid HSE06, r²SCAN with 1/ε∞ of exact exchange (DD-r²SCAN), the middle-range hybrid HISS and plain r²SCAN. Each has its own band edges and its own curves, along the line between the two charges' minima. A small v is a vacancy. These missed their lab check: half of 16 in HSE06 were 0.12 to 2.3 eV where the measured activation energy is under 0.09, so a high one doesn't show that the real capture is slow."], "members": [{"member": "(+5/+4)", "note": "It lies on site 1 of O's 3 kinds (3 Ga at a mean 1.91 Å in the crystal). +5 is never the stable charge. Its own record has further notes. In Te_O(+5), Te has left its site. In Te_O(+4), Te has left its site. HSE06's, DD-r²SCAN's and r²SCAN's rest on an extended curve."}, {"member": "(+4/+3)", "note": "It lies on site 1 of O's 3 kinds (3 Ga at a mean 1.91 Å in the crystal). +3 is never the stable charge. Its own record has further notes. HSE06's, DD-r²SCAN's, HISS's and r²SCAN's rest on an extended curve.", "HSE06": 0.03, "HISS": 0.06, "r²SCAN": 0.02}, {"member": "(+3/+2)", "note": "It lies on site 1 of O's 3 kinds (3 Ga at a mean 1.91 Å in the crystal). +3 is never the stable charge."}, {"member": "(+2/+1)", "note": "It lies on site 1 of O's 3 kinds (3 Ga at a mean 1.91 Å in the crystal). +1 is never the stable charge. Its own record has further notes. HSE06's, DD-r²SCAN's, HISS's and r²SCAN's rest on an extended curve.", "HSE06": 0.0, "HISS": 0.04, "r²SCAN": 0.0}, {"member": "(+1/0)", "note": "It lies on site 1 of O's 3 kinds (3 Ga at a mean 1.91 Å in the crystal). +1 is never the stable charge."}]}, {"quantity": "the classical barrier to capturing a hole, in eV, where the level is in the gap and the curves give one under 2.5", "methods_and_checks": ["DFT, in supercells of 120 to 224 sites, with the screened hybrid HSE06, r²SCAN with 1/ε∞ of exact exchange (DD-r²SCAN), the middle-range hybrid HISS and plain r²SCAN. Each has its own band edges and its own curves, along the line between the two charges' minima. A small v is a vacancy. These missed their lab check: half of 16 in HSE06 were 0.12 to 2.3 eV where the measured activation energy is under 0.09, so a high one doesn't show that the real capture is slow."], "members": [{"member": "(+5/+4)", "note": "It lies on site 1 of O's 3 kinds (3 Ga at a mean 1.91 Å in the crystal). +5 is never the stable charge. Its own record has further notes. In Te_O(+5), Te has left its site. In Te_O(+4), Te has left its site.", "HSE06": 0.0, "DD-r²SCAN": 0.03, "HISS": 0.0}, {"member": "(+4/+3)", "note": "It lies on site 1 of O's 3 kinds (3 Ga at a mean 1.91 Å in the crystal). +3 is never the stable charge. Its own record has further notes.", "HSE06": 0.0}, {"member": "(+3/+2)", "note": "It lies on site 1 of O's 3 kinds (3 Ga at a mean 1.91 Å in the crystal). +3 is never the stable charge.", "HSE06": 0.06, "r²SCAN": 0.01}, {"member": "(+2/+1)", "note": "It lies on site 1 of O's 3 kinds (3 Ga at a mean 1.91 Å in the crystal). +1 is never the stable charge. Its own record has further notes.", "r²SCAN": 0.0}, {"member": "(+1/0)", "note": "It lies on site 1 of O's 3 kinds (3 Ga at a mean 1.91 Å in the crystal). +1 is never the stable charge. HSE06's, DD-r²SCAN's and HISS's rest on an extended curve.", "r²SCAN": 0.09}]}]}